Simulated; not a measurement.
{"formula": "TiVMn2", "space_group": "P4/mmm", "property": "dilute substitutional solute", "of": {"solute": "Sn"}, "method": {"name": "r²SCAN supercell, relaxed in a fixed cell and corrected for its strain", "program": "dft", "known_error": "In pure non-magnetic metals, plain r²SCAN missed 22 measured heats of solution by 0.13 eV on average and up to 0.5, 32 changes of volume by 0.6 Å³ and up to 3.8, with transition metals' the worst, and 18 bindings with a vacancy by 0.07 eV and up to 0.2, and all three heats at saturation were 0.3 to 0.7 eV too high; no compound was checked; no magnet was checked in this functional."}, "notes": ["The remaining notes are on the crystal's structure and ground state.", "r²SCAN can give a metal moments that are too large, or that the real one lacks, and can choose the wrong order."], "structure": {"cell": {"a": 2.973, "c": 6.077}, "sites": [["Ti", "1a", 0, 0, 0], ["V", "1b", 0, 0, 0.5], ["Mn", "2h", 0.5, 0.5, 0.2622]], "relaxed_in": "r²SCAN", "starting_structure": "a calculated one from the Open Quantum Materials Database"}, "values": {"replaces": "Ti", "heat_of_solution_from_its_element_eV": -0.06, "chemical_potential_of_the_replaced_atom_for_that_heat_from_its_element_eV": -0.21, "heat_of_solution_at_saturation_eV": 0.66, "change_of_volume_Å3_per_solute_atom": 22.3}, "ground_state": {"method": "r²SCAN", "program": "dft", "energy_above_hull_meV_per_atom": 6, "magnetic_order": "ferrimagnetic"}, "notes_on_the_results": {"notes": ["One atom of Sn took the place of one of Ti or V or Mn in a ferrimagnetic supercell of 64 atoms that repeats every 10.4 Å, and the atoms were relaxed in the fixed cell. Each of three unlike sites was calculated.", "Its heat of solution on Ti is −0.06 eV, counted from grey Sn (space group Fd-3m), so dissolving it gives off heat. That is for the growth of the host that favours the solute most, with a chemical potential, counted from the element at 0 K, of −0.21 eV for Ti, in equilibrium with solid Ti₂VMn₃ from Alexandria, solid TiV₂Mn₃ from OQMD and solid TiMn₂ from the Materials Project. The heat would be 0.09 eV on V and 0.37 eV on Mn, in the growth that favours each. So those differences needn't be site preferences. The Sn prefers the site of Ti to that of V by 0.16 eV where the host is grown poorest in Ti or V or Mn. At saturation the heat on Ti is 0.66 eV, with chemical potentials, counted from the elements at 0 K, of −0.72 eV for Sn and −0.21 eV for Ti, in equilibrium with solid Ti₂VMn₃ from Alexandria, solid TiV₂Mn₃ from OQMD, solid TiMn₂ from the Materials Project and solid Ti₂Sn from the Materials Project. That heat depends on how stable solid Ti₂VMn₃ and solid TiV₂Mn₃ really are, for which only a predicted structure was used. The higher the heat at saturation, the less dissolves. r²SCAN puts grey tin about 0.1 eV too low beside the metal, which raises a heat that is counted from it.", "With the Sn on Ti, relaxing moves the nearest atoms: 8 Mn by 0.08 Å outwards; 4 Ti by 0.01 Å outwards; 2 V by under 0.01 Å. The Sn stays on the site, and as nearest neighbours has 8 Mn at 2.71 Å, 4 Ti at 2.99 Å and 2 V at 3.04 Å. By the cell's stress and the host's bulk modulus, each atom of Sn would swell the crystal by 22.3 Å³, or 166% of a mean atom's volume. For the fixed cell's strain, 0.06 eV has been taken off its energy there. For a large misfit, larger cells changed the heats by up to 0.2 eV in our three tests, and may change them by more. The Sn has next to no moment. It changes the crystal's net moment by +2.68 μB.", "On V the Sn would change the volume by +23.7 Å³, and has 8 Mn at 2.65 Å, 4 V at 2.96 Å and 2 Ti at 3.03 Å. On Mn it would change the volume by +34.5 Å³, and has 4 V at 2.69 Å, 4 Ti at 2.75 Å and 6 Mn at 2.94 to 3.13 Å.", "No site between the atoms was calculated. Each cell was relaxed again after the Sn had been pushed 0.3 Å off its place, so that no symmetry could hold it. That gained no more than 0.02 eV. A lower form may still have been missed. Zero-point motion and the entropy of vibrations are left out."]}, "run_times": {"this_property": ["Choice of a supercell: 3 s on 16 vCPUs (AMD EPYC).", "r²SCAN single point, 3 runs (4 atoms, 3,072 k-points, spin-polarised): 33 to 38 s each on 4 vCPUs (Intel Xeon), summing to 1.8 min.", "r²SCAN single point, 3 runs (64 atoms, 192 k-points, spin-polarised): 2.2 to 8.8 min each on 16 vCPUs, summing to 15 min.", "r²SCAN relaxation in a fixed cell, 9 runs (64 atoms, 3×3×3 k-mesh, spin-polarised): from 83 s (4 steps) to 6.7 min (7 steps) on 16 vCPUs (Intel Xeon), summing to 34 min.", "Together these used 13 vCPU-hours.", "Its runs, timed or not, include those on the perfect crystal, but not any shared ones behind its elements' energies and its competing phases."]}}